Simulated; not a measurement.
{"formula": "LiScPaS4", "space_group": "Imma", "property": "Bader charges", "method": {"name": "r²SCAN, with Bader's analysis of the density", "program": "our DFT code", "known_error": "In our tests on over 100 crystals, our DFT code's and VASP's mean charges of an element differed by 0.01 e in the median, and by about 0.3 e at most, in perchlorates, where our DFT code's match a calculation with all the electrons."}, "notes": ["A Bader charge is not an oxidation state: in a salt it's usually smaller, and in an alloy it also counts how the atoms share the space.", "Our own script averages the atoms' charges, and gives any maximum of the density on a bond between two like atoms of a non-metal or metalloid to those atoms.", "The values leave out spin–orbit coupling.", "The remaining notes are on the crystal's structure and ground state.", "Few compounds of Pa have been made, so a missing competing phase is likelier than usual.", "A partly filled 5f shell has several states in r²SCAN, and a calculation can end in one that is up to 0.1 eV per atom above the lowest, with another gap and another ranking of the magnetic orders.", "r²SCAN puts the filled 5f levels of protactinium too high and the empty ones too low, so the real gap may be much wider than r²SCAN's.", "r²SCAN can choose the wrong magnetic order, or give one to a crystal that really has none."], "caution": "The crystal's structure or ground state is in some doubt; see the notes after the results.", "structure": {"cell": {"a": 7.532, "b": 8.119, "c": 10.909}, "sites": [["Li", "4e", 0, 0.25, 0.6369], ["Sc", "4c", 0.25, 0.25, 0.25], ["Pa", "4a", 0, 0, 0], ["S", "8h", 0, 0.0281, 0.2482], ["S", "8i", 0.2442, 0.25, 0.0103]], "relaxed_in": "r²SCAN", "starting_structure": "a calculated one from the Alexandria database"}, "values": {"mean_charges_e": {"Li": 0.9, "Sc": 1.88, "Pa": 2.26, "S": -1.26}, "mean_basin_volumes_Å3": {"Li": 4.2, "Sc": 10.2, "Pa": 20.1, "S": 33.0}}, "ground_state": {"method": "r²SCAN", "program": "our DFT code", "energy_above_hull_meV_per_atom": 46, "magnetic_order": "ferromagnetic", "kind_of_order_is_decided_in_this_method": false}, "notes_on_the_results": {"notes": ["The remaining notes are on the crystal's structure and ground state.", "The ground state's moments on protactinium are the spins alone, without the orbital moments that spin–orbit coupling brings. The real moments on protactinium, and their order, may be quite different, or they may vanish.", "The magnetic order is undecided, since the lowest states are too close to rank with confidence.", "The gap depends on the order: in r²SCAN and on the same k-points, another state, with opposed spins and no net moment, has a gap of 0.25 eV."]}, "run_times": {"this_property": ["Our DFT code, r²SCAN single point with Bader charges (14 atoms, 360 k-points, spin-polarised): 3.2 min on 16 vCPUs (Intel Xeon)."]}}